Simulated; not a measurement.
{"material": "amorphous Nd₀.₆Sc₀.₄O₁.₂₉N₀.₁₄ on monolayer WSe₂", "family": "amorphous insulators on monolayer channels", "design": {"channel": "WSe2", "host": "Nd", "guest": "Sc", "share": 0.4, "nitrogen": 0.1}, "what": "band alignment of amorphous Nd₀.₆Sc₀.₄O₁.₂₉N₀.₁₄ and monolayer WSe₂, as the mean of 15 stacks", "method": "A stack is periodic, with one perfect trigonal prismatic sheet of 12 formula units between the two faces of a film of the insulator. The film was melted and quenched alone by the learned potential PET-MAD, with every mass set to 25 u, and four hydrogens on each face, which extra anions balance (two H₂O in an oxide). Restraints kept it within 21 Å, the anions apart, and each hydrogen on an anion near its face. That potential, with D3's dispersion, laid the sheet on the film and set the stack's height. Then r²SCAN+rVV10 relaxed its atoms for up to about eight steps at Γ, and r²SCAN at one other k-point lined up the sheet and the film's middle by the potentials at their atoms. The insulator's edges are medians over 6 cells of the glass alone, which PET-MAD quenched and r²SCAN relaxed. They are from PBE0 with 1/ε∞ of exact exchange, in one snapshot of PET-MAD's zero-point and 300 K vibrations. The sheet is cut from the 2H crystal, as r²SCAN+rVV10 relaxes that. Its edges are the free sheet's in HSE06, each moved as spin–orbit coupling moves r²SCAN's. The code is our DFT code, but for the crystal, the spin–orbit shifts and the glass's ε∞, which are VASP's. The optical permittivity is from r²SCAN in VASP.", "check_against_measurements": {"summary": "This method failed its check, against 20 barriers for holes by photoemission on MoS₂ and WS₂ of one or more layers. A change of insulator was 1.31 eV off (root mean square), where 0.5 was allowed and predicting no change gives 1.28. The values were 1.0 eV off, and the worst, one each of TiO₂ and ZnO, 2.5 eV. Three changes of channel on silica were 0.95 eV off, against 0.57. Six conduction edges by internal photoemission were from 0.4 eV too low to 1.4 eV too high. These figures are from before hydrogen was tethered to the anions in the melt. The channel's gap, which the barrier for electrons subtracts, is unchecked, as are the density, the permittivity and the bonds.", "properties": {}}, "known_limit": "Where our DFT code holds a lanthanide's 4f shell in the core, it uses pslibrary's PAW files with an added f projector. That projector was set by agreement with VASP, so a repeat in VASP isn't wholly independent.", "caveats": ["The barriers rest on the dipoles of the film's faces, which the potential and the assumed amount of hydrogen set, and the standard errors leave that out. The potential feels no long-range field, and nothing keeps a film unpolarised. So a stack's barriers are for the film's middle, between faces whose own can differ by 2 eV. An insulator that is grown on a sheet may meet it quite differently, and its screening of the sheet's gap isn't included.", "A stack has a gap if r²SCAN gives it over 0.3 eV at its one k-point. The others are averaged in, and the mean is unsound if they are the majority.", "The learned potential treated Nd as La. DFT has Nd with its 4f shell in the core, so the edges leave out any 4f levels.", "By our own rule, a cell is partly crystallised if its cations' strongest Bragg peak is over half a perfect crystal's. Glassy ones have 0.15 to 0.4 of it, and some lie between.", "The hybrid's gaps of these glasses can miss those of real films by about 2 eV either way. Silica's is 9.9 eV against a measured 8.9 (Afanas'ev and Stesmans, 2000).", "The quick quench leaves defects in some films, such as molecules of water, or silicon with under four anions."], "percent_of_stacks_with_a_gap": 86.667, "channel_gap_ev": 1.763, "values": {"electron_barrier_ev": 2.595, "hole_barrier_ev": -0.166, "insulator_gap_ev": 4.192, "density_g_cm3": 5.622, "optical_permittivity": 4.43}, "standard_errors_of_sampling": {"electron_barrier_ev": 0.088, "hole_barrier_ev": 0.077, "insulator_gap_ev": 0.08, "density_g_cm3": 0.044, "optical_permittivity": 0.036}, "standard_deviation_between_stacks_ev": 0.249, "with_the_glass_edges_from": {"r2scan": {"electron_barrier_ev": 2.122, "hole_barrier_ev": -0.943}, "hse06": {"electron_barrier_ev": 2.446, "hole_barrier_ev": -0.466}, "dielectric_dependent_pbe0_at_rest": {"electron_barrier_ev": 2.716, "hole_barrier_ev": -0.204}}, "partly_crystallised_but_counted_with_the_rest": {"stacks": "0 of 15", "cells_of_the_glass": "0 of 6"}, "estimate_for_four_sheets": {"how": "No such stack was calculated. Four free sheets' edges are placed by the potentials at their outermost sheet's atoms, in the monolayer's line-up. They are from a 6×6 k-mesh, which can widen the gap by about 0.1 eV.", "electron_barrier_ev": 2.711, "hole_barrier_ev": -0.109, "channel_gap_ev": 1.59}, "definitions": "The barrier for holes is the channel's valence edge less the insulator's, and that for electrons is the insulator's conduction edge less the channel's. By our own rule, the glass's valence edge passes over one filled level for every 20 anions, which in oxides usually puts it 0.2 to 0.7 eV under the highest, and with nitrogen can put it further. Its conduction edge passes over up to as many empty levels that are spread over fewer than ten atoms.", "run_times": ["r²SCAN and HSE06 on the channel in our DFT code, 2 runs (3 to 12 atoms): 24 to 45 s each on 16 vCPUs (AMD EPYC, Intel Xeon).", "melt, quench and vibrations of the glass with PET-MAD, 6 runs (97 atoms): 1,267 to 1,972 s each on 4 vCPUs (AMD EPYC, Intel Xeon).", "r²SCAN relaxation of the glass in our DFT code, 6 runs (97 atoms): 132 to 431 s each on 16 vCPUs (AMD EPYC, Intel Xeon).", "levels of the glass in our DFT code, once with HSE06 and twice with dielectric-dependent PBE0, 6 runs (97 atoms): 214 to 606 s each on 16 vCPUs (AMD EPYC, Intel Xeon).", "melt and quench of the film with PET-MAD, 16 runs (133 atoms): 885 to 2,456 s each on 4 vCPUs (AMD EPYC, Intel Xeon).", "relaxation of the sheet on the film with PET-MAD and D3, 16 runs (169 atoms): 259 to 741 s each on 4 vCPUs (AMD EPYC, Intel Xeon).", "r²SCAN+rVV10 relaxation of the stack in our DFT code, 15 runs (169 atoms): 97 to 375 s each on 16 vCPUs (AMD EPYC, Intel Xeon).", "r²SCAN+rVV10 relaxation of the stack in our DFT code, with no result as it stopped with an error, 2 runs: 35 to 36 s each on 16 vCPUs (AMD EPYC)."]}